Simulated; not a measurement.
{"formula": "RbK2Cu2Cl6", "space_group": "C2/m", "property": "magnetic ground state among collinear orders", "method": {"name": "r²SCAN+rVV10", "program": "dft", "known_error": "On oxides and halides that come out as metals without a U in our tests, it told rightly whether a magnet has a net moment or is an antiferromagnet in 25 of 44, and gave moments to 32 of 38 that have no magnetic order. Its competing phases and elements may have used any of our builds. Put on one zero, their energies agreed within 0.13 meV per atom in nine of ten, but about one magnetic run in fifty ended in another state."}, "notes": ["The moments are spins alone, and a site's is that within a sphere whose radius is about 0.4 of its atom's shortest bond.", "A label such as Cl2 counts that element's sites, in the structure's order.", "r²SCAN binds monovalent Cu in halides too weakly against divalent Cu and the metal, by 0.3 to 0.5 eV for each Cu atom in our tests against measurement. So it makes the real CuCl, CuBr and CuI unstable, and halides with less Cu too stable.", "Without a U, r²SCAN+rVV10 can turn an insulating oxide or halide with moments into a metal.", "r²SCAN+rVV10 can give a metal moments that are too large, or that the real one lacks, and can choose the wrong order."], "caution": "Some of these results are doubtful; see the notes after them.", "structure": {"cell": {"a": 10.108, "b": 7.038, "c": 9.329, "beta": 107.02}, "sites": [["Rb", "2a", 0, 0, 0], ["K", "4i", 0.1848, 0, 0.6132], ["Cu", "4i", 0.4749, 0, 0.1794], ["Cl", "4i", 0.3149, 0, 0.9619], ["Cl", "8j", 0.0517, 0.2451, 0.3184]], "relaxed_in": "r²SCAN+rVV10", "starting_structure": "a calculated one from the Alexandria database"}, "values": {"magnetic_order": "ferromagnetic", "kind_of_order_is_decided_in_this_method": false, "net_moment_μB_per_formula_unit": 1.0, "magnetisation_T": 0.037, "site_moments_μB": {"Cu": 0.34, "Cl2": 0.04}, "spin_polarisation_at_fermi_level_percent": -100, "whole_band_gap_of_the_insulating_spin_eV": 4.13, "list_of_orders": [{"order": "spins opposed in all of the Cu–Cu pairs at 3.53 Å, none at 5.85 Å and all at 5.95 Å", "energy_meV_per_magnetic_atom": -0.9}, {"order": "spins opposed in all of the Cu–Cu pairs at 3.53 Å, none at 5.85 Å and none at 5.95 Å", "energy_meV_per_magnetic_atom": -0.8}, {"order": "parallel spins", "energy_meV_per_magnetic_atom": 0}, {"order": "spins opposed in none of the Cu–Cu pairs at 3.53 Å, none at 5.85 Å and all at 5.95 Å", "energy_meV_per_magnetic_atom": 0.0}]}, "ground_state": {"method": "r²SCAN+rVV10", "program": "dft", "energy_above_hull_meV_per_atom": 57}, "notes_on_the_results": {"notes": ["By their coarse meshes of k-points, the list's energies can be several meV off.", "The polarisation is averaged over about 0.1 eV, and is negative since it favours the minority spin.", "The magnetic order is undecided, since the lowest states are too close to rank with confidence. One of them has opposed spins and no net moment, and the values are for another.", "This is the lowest state found from 14 collinear starts. The list's distances and energies, per Cu, are from rougher runs with fewer k-points, on the structure relaxed from parallel spins. With the full k-points, and relaxed only where that promised a gain, the best other state lies 1.0 meV per Cu higher. The list leaves out further states, from +0.1 up.", "The ground state's Fermi level lies about 0.2 eV above a gap of about 0.3 eV, with 1 electron between them for every 11 atoms, and about 0.2 eV below a gap of about 3.2 eV, with 1 hole between them for every 11 atoms. It is a half-metal, with its gap in the majority spin."]}}